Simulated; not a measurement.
{"formula": "Ti7P2S2", "space_group": "Imm2", "property": "electric field gradients and quadrupole couplings", "method": {"name": "r²SCAN", "program": "dft", "known_error": "In our tests on 74 crystals, none a known magnet or with a U, 83 quadrupole couplings lay typically 10% from the measured ones, but small ones can be far off, and in four salts with nearly degenerate d orbitals Fe's Mössbauer splittings were mostly 1.6 to 3 times too large."}, "notes": ["The gradients are for atoms at rest. Vzz is the tensor's principal value of largest size. A coupling is the size of eQVzz/h, for the isotope's tabulated quadrupole moment Q (Stone, IAEA, INDC(NDS)-0833, 2021). A site's number counts its element's sites in the structure's order.", "The gradients are those of the magnetic state, whose order, uneven filling of the orbitals or slight distortion can give a site a gradient or an asymmetry that the structure's symmetry forbids. Where it makes a site's atoms differ, the largest is given. An NQR line leaves out the hyperfine field of that order, which would split it."], "caution": "Some of these results are doubtful; see the notes after them.", "structure": {"cell": {"a": 3.337, "b": 12.59, "c": 7.675}, "sites": [["Ti", "2a", 0, 0, 0], ["Ti", "4d", 0, 0.1161, 0.405], ["Ti", "4d", 0, 0.3199, 0.628], ["Ti", "4d", 0, 0.3561, 0.2364], ["P", "2a", 0, 0, 0.6675], ["P", "2b", 0, 0.5, 0.7502], ["S", "4d", 0, 0.2389, 0.9271]], "relaxed_in": "r²SCAN", "starting_structure": "a calculated one from the Alexandria database"}, "values": {"sites": {"Ti1": {"Vzz_1e21_V_per_m2": 3.45, "asymmetry": 0.54, "Vzz_axis": "along b", "isotope": "49Ti", "quadrupole_coupling_size_MHz": 20.6, "highest_NQR_line_MHz": 4.28}, "Ti2": {"Vzz_1e21_V_per_m2": 3.57, "asymmetry": 0.25, "Vzz_axis": "along a", "isotope": "49Ti", "quadrupole_coupling_size_MHz": 21.3, "highest_NQR_line_MHz": 4.54}, "Ti3": {"Vzz_1e21_V_per_m2": -1.87, "asymmetry": 0.29, "Vzz_axis": "towards a neighbouring P", "isotope": "49Ti", "quadrupole_coupling_size_MHz": 11.2, "highest_NQR_line_MHz": 2.37}, "Ti4": {"Vzz_1e21_V_per_m2": 0.51, "asymmetry": 0.97, "isotope": "49Ti", "quadrupole_coupling_size_MHz": 3.07, "highest_NQR_line_MHz": 0.59}, "P1": {"Vzz_1e21_V_per_m2": 0.5, "asymmetry": 0.89}, "P2": {"Vzz_1e21_V_per_m2": -0.61, "asymmetry": 0.59}, "S": {"Vzz_1e21_V_per_m2": -2.99, "asymmetry": 0.98, "isotope": "33S", "quadrupole_coupling_size_MHz": 5.03, "highest_NQR_line_MHz": 2.89}}}, "ground_state": {"method": "r²SCAN", "program": "dft", "energy_above_hull_meV_per_atom": 68, "magnetic_order": "ferromagnetic", "kind_of_order_is_decided_in_this_method": false}, "notes_on_the_results": {"notes": ["At P1, P2 and S, a coarser mesh of k-points may change the gradient by up to a quarter, or by 0.04 × 10²¹ V/m² where it is small.", "Where the asymmetry is near 1, Vzz's sign and axis say little.", "The remaining notes are on the crystal's structure and ground state.", "The magnetic order is undecided, since the lowest states are too close to rank with confidence. DFT often gives a metal weak moments that the real one lacks, so this one's may not be real."]}, "run_times": {"this_property": ["r²SCAN single point with electric field gradients, 2 runs (11 atoms, spin-polarised): 47 s (540 k-points) and 94 s (1,500 k-points) on 16 vCPUs (AMD EPYC)."]}}